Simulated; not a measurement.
{"formula": "FeAgZn2", "space_group": "R-3m", "property": "orbital make-up of the electronic states", "method": {"name": "r²SCAN, with Löwdin's projections of the states", "program": "our DFT code", "known_error": "In our tests on 61 crystals, our DFT code and VASP agreed within 0.05 eV on a centre and 1 point on a share nine times in ten, but another choice of orbitals often changes a share by 10 to 60% of itself, and typically moves a centre by 0.1 eV, or by 0.3 for an early metal's d and 0.7 for a metal's p."}, "notes": ["Our DFT code projects the states on free atoms' orbitals, made orthogonal by Löwdin's method, and our own script averages over energy, so counts and shares are approximate.", "A shell's centre is the mean energy of the middle 80% of its filled states, over all its element's atoms, and its marks are the means around their 10% and 90% points. Its count includes its share of the bonds, so a formally empty shell has one too.", "In our tests against measurement (in arXiv:1505.05245 and arXiv:2007.11150), r²SCAN put the d states of Zn and Cd 1.6 to 3.2 eV too high.", "Energies are from the Fermi level, and states are counted down to −12 eV, or −17 for Zn 3d. A shell may have gaps between its marks, so its centre is a mean and needn't be a level. Weight in a distant band can pull a mark far out, and the centre too.", "Densities of states are of both spins, and are converged to about 5%, except beside narrow peaks and in dips. Those at the Fermi level are averaged over about 0.1 eV, so beside a steep edge they take in its tail.", "The remaining notes are on the crystal's structure and ground state.", "r²SCAN puts the magnetic metals Cr, Fe and Co too low in energy beside many of their compounds, so one that has been made can seem unstable, most of all where that element is among its competing phases.", "r²SCAN can give a metal moments that are too large, or that the real one lacks, and can choose the wrong order."], "caution": "Some of these results are doubtful; see the notes after them.", "values": {"filled_shells": {"Fe 3d": {"electrons_per_atom": 6.8, "centre_eV": -2.66, "lower_mark_eV": -4.3, "upper_mark_eV": -0.7}, "Ag 4d": {"electrons_per_atom": 9.9, "centre_eV": -5.4, "lower_mark_eV": -7.1, "upper_mark_eV": -4.0}, "Zn 3d": {"electrons_per_atom": 10.0, "centre_eV": -7.71, "lower_mark_eV": -8.2, "upper_mark_eV": -7.1}}, "states_at_the_fermi_level_per_eV_per_atom": 0.38, "mean_states_per_eV_per_atom_in_ranges_from_the_fermi_level": {"−1.5 to 0 eV": 0.48, "−0.3 to 0 eV": 0.39, "0 to 0.3 eV": 0.42, "0 to 1.5 eV": 0.39}, "shares_at_the_fermi_level_percent": {"Fe 3d": 49, "Ag 4d": 2, "Zn 3d": 1, "the rest": 47}, "states_at_the_fermi_level_per_eV_per_atom_of_its_element": {"Fe 3d": 0.76, "Ag 4d": 0.037, "Zn 3d": 0.008}}, "structure": {"cell": {"a": 2.744, "c": 26.344}, "sites": [["Fe", "3a", 0, 0, 0], ["Ag", "3b", 0, 0, 0.5], ["Zn", "6c", 0, 0, 0.2548]], "relaxed_in": "r²SCAN", "starting_structure": "a calculated one from the Alexandria database"}, "ground_state": {"method": "r²SCAN", "program": "our DFT code", "energy_above_hull_meV_per_atom": 88, "magnetic_order": "antiferromagnetic"}, "notes_on_the_results": {"notes": ["Within 1.5 eV of the Fermi level the density of states, per eV and atom and averaged over about 0.1 eV, is highest (0.60) at −0.85 eV. Within 1.5 eV of the Fermi level it is lowest (0.33) at +0.95 eV.", "The rest of the states lies in shells that aren't named, such as most elements' outer s, or in no orbital, as between the atoms. At the Fermi level it is so large that the named shells are a poor description. Most metals' empty p shells aren't projected on, so their neighbours' counts and shares take in part of that weight."]}, "run_times": {"this_property": ["Our DFT code, r²SCAN single point with density of states (8 atoms, 15×15×15 k-mesh, 27×27×27 k-mesh for the density of states, spin-polarised): 2.4 min on 16 vCPUs (AMD EPYC)."]}}